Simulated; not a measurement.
{"formula": "Mn3Pd7", "space_group": "C2/m", "property": "surface energy and work function", "of": {"face": "(0 1 0)", "termination": "Mn3Pd7, with Mn3Pd7 at 1.97 Å beneath it as cut"}, "method": {"name": "r²SCAN on a slab", "program": "dft", "known_error": "In our r²SCAN tests on four faces of Fe and Ni, work functions were 0.25 to 1.0 eV too low, and Fe's mean surface energy matched measurement; other magnets' are untested."}, "notes": ["The slab was started in the crystal's magnetic order, and no other was tried at the face.", "The surface stress is rough: in our test on one face of a metal, it went from 0.8 to 1.9 N/m with the mesh and the thickness.", "The moments are sizes, for each element's outermost atoms, however deep those lie. Each is within a sphere whose radius is about 0.4 of its atom's shortest bond, so a change in that bond at the face changes the value by that alone.", "The cut breaks 26.5 Mn–Pd (2.69 to 2.82 Å), 23.9 Pd–Pd (2.77 to 2.82 Å) and 2.7 Mn–Mn (2.93 Å) bonds per nm², for the two new faces together.", "The slab is bare and stoichiometric. A learned potential (PET-OMat) chose its cut and starting positions, from which r²SCAN relaxed it. A reconstruction may have been missed, and no other thickness was tried.", "The remaining notes are on the crystal's structure and ground state.", "r²SCAN can give a metal moments that are too large, or that the real one lacks, and can choose the wrong order."], "structure": {"cell": {"a": 14.05, "b": 3.941, "c": 5.501, "beta": 102.68}, "sites": [["Mn", "2a", 0, 0, 0], ["Mn", "4i", 0.1954, 0, 0.6119], ["Pd", "2c", 0, 0, 0.5], ["Pd", "4i", 0.2028, 0, 0.1146], ["Pd", "4i", 0.3949, 0, 0.6848], ["Pd", "4i", 0.4023, 0, 0.1879]], "relaxed_in": "r²SCAN", "starting_structure": "a calculated one from the Open Quantum Materials Database", "slab": {"atoms": 60, "thickness_A": 11.8, "surface_cell": {"a": 5.5, "b": 13.92, "gamma": 80.0}}}, "values": {"surface_energy_J_per_m2": 1.7, "work_function_eV": 4.56, "tensile_surface_stress_averaged_over_directions_N_per_m": 1.8, "outer_atoms_move_out_from_slab_middle_A": {"Mn": -0.04, "Pd": -0.02}, "moment_within_spheres_of_topmost_atoms_μB": {"Mn": 4.3}, "their_moment_within_spheres_in_the_crystal_μB": {"Mn": 4.16}}, "ground_state": {"method": "r²SCAN", "program": "dft", "energy_above_hull_meV_per_atom": 8, "magnetic_order": "antiferromagnetic"}, "run_times": {"this_property": ["The learned potential PET-OMat, first guess at the structure, which DFT may not use (20 atoms): 8 s on 4 vCPUs (Intel Xeon).", "The learned potential PET-OMat, screening and relaxations of candidate slabs, 3 runs (at most 96 atoms): from 29 s (1 face) to 2.7 min (13 faces) on 16 vCPUs, summing to 4.7 min.", "r²SCAN relaxation in a fixed cell, 4 runs (spin-polarised, cell with vacuum): from 47 s (20 atoms, 70 k-points, 4 steps) to 3.5 min (60 atoms, 21 k-points, 6 steps) on 16 vCPUs (AMD EPYC), summing to 8.2 min.", "r²SCAN single point, 7 runs (spin-polarised): from 52 s (20 atoms, 700 k-points) to 3.0 min (40 atoms, 56 k-points, cell with vacuum) on 16 vCPUs (AMD EPYC), summing to 13 min.", "Together these used 6.8 vCPU-hours.", "These runs were for 4 cuts of its faces together."]}}